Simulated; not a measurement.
{"formula": "Ti4CO", "space_group": "I4_1md", "property": "surface energy and work function", "of": {"face": "(1 0 0)", "termination": "Ti, with Ti2CO at 1.43 Å beneath it as cut"}, "method": {"name": "r²SCAN on a slab", "program": "dft", "known_error": "In our r²SCAN tests, work functions were 0.2 eV too low on average and up to 0.7 (37 faces of 16 crystals), and five elements' mean surface energies within 21% of measurement; compounds' are untested."}, "notes": ["The surface stress is rough: in our test on one face of a metal, it went from 0.8 to 1.9 N/m with the mesh and the thickness.", "The cut breaks 37.2 Ti–Ti (2.93 to 2.98 Å), 4.7 Ti–C (2.09 Å) and 4.7 Ti–O (2.08 Å) bonds per nm², for the two new faces together.", "The slab is bare and stoichiometric. A learned potential (PET-OMat) chose its cut and starting positions, from which r²SCAN relaxed it. A reconstruction may have been missed, and no other thickness was tried."], "structure": {"cell": {"a": 7.035, "c": 6.112}, "sites": [["Ti", "8b", 0, 0.203, 0], ["Ti", "8b", 0, 0.2043, 0.4949], ["C", "4a", 0, 0, 0.7427], ["O", "4a", 0, 0, 0.2525]], "relaxed_in": "r²SCAN", "starting_structure": "a calculated one from the Open Quantum Materials Database", "slab": {"atoms": 36, "thickness_A": 10.6, "surface_cell": {"a": 6.11, "b": 7.03, "gamma": 90.0}}}, "values": {"surface_energy_J_per_m2": 2.55, "work_function_eV": 3.57, "tensile_surface_stress_averaged_over_directions_N_per_m": 1.0, "outer_atoms_move_out_from_slab_middle_A": {"Ti": -0.14}}, "ground_state": {"method": "r²SCAN", "program": "dft", "energy_above_hull_meV_per_atom": 5, "magnetic_order": "none"}, "run_times": {"this_property": ["The learned potential PET-OMat, first guess at the structure, which DFT may not use (12 atoms): 9 s on 4 vCPUs (AMD EPYC).", "The learned potential PET-OMat, screening and relaxations of candidate slabs, 3 runs (at most 112 atoms): from 72 s (1 face) to 4.5 min (13 faces) on 16 vCPUs (AMD EPYC), summing to 6.9 min.", "r²SCAN relaxation in a fixed cell, 4 runs (36 atoms, cell with vacuum): from 53 s (36 k-points, 6 steps) to 71 s (49 k-points, 7 steps) on 16 vCPUs (AMD EPYC), summing to 4.1 min.", "r²SCAN single point, 7 runs: from 35 s (12 atoms, 1,400 k-points) to 95 s (36 atoms, 100 k-points, cell with vacuum) on 16 vCPUs (AMD EPYC), summing to 6.8 min.", "Together these used 4.7 vCPU-hours.", "These runs were for 4 cuts of its faces together."]}}